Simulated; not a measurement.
{"formula": "Sr4Nb2O9", "space_group": "P6_3/m", "property": "effective masses", "method": {"name": "r²SCAN without spin–orbit coupling or phonons, as the bare bands' conductivity masses, averaged over each edge's carriers at 300 K", "program": "The DFT code and BoltzTraP2 26.3.1"}, "notes": ["A carrier's mass is the harmonic mean over directions.", "The distance to the next band is the least at one k-point, among the states within 0.1 eV of the edge.", "A density-of-states mass gives the effective density of states at 300 K, and can lie under the conductivity mass where a band isn't parabolic.", "The remaining notes are on the crystal's structure and ground state.", "In a wide-gap oxide of Ti, V, Nb, Ta, Mo or W, the gap in r²SCAN is typically 0 to 15% below the measured edge of absorption, by our tests."], "caution": "Some of these results are doubtful; see the notes after them.", "structure": {"cell": {"a": 5.883, "c": 15.692}, "sites": [["Sr", "2a", 0, 0, 0.25], ["Sr", "2b", 0, 0, 0], ["Sr", "4f", "1/3", "2/3", 0.1389], ["Nb", "4f", "1/3", "2/3", 0.6542], ["O", "6h", 0.448, 0.0374, 0.25], ["O", "12i", 0.0826, 0.3501, 0.6032]], "relaxed_in": "r²SCAN", "starting_structure": "a calculated one from the Materials Project"}, "values": {"electron_mass_mₑ": 3.3, "electron_masses_by_direction_mₑ": {"in the ab plane": 2.9, "along c": 4.8}, "electron_density_of_states_mass_mₑ": 2.7, "effective_density_of_conduction_states_at_300_K_per_cm3": 1.1e+20, "conduction_bottom_at": "Γ", "distance_to_the_next_conduction_band_eV": 0.0, "hole_mass_mₑ": 5.3, "hole_masses_by_direction_mₑ": {"in the ab plane": 3.9, "along c": 18}, "hole_density_of_states_mass_mₑ": 11, "effective_density_of_valence_states_at_300_K_per_cm3": 9e+20, "valence_top_at": "M", "distance_to_the_next_valence_band_eV": 0.0}, "ground_state": {"method": "r²SCAN", "program": "dft", "energy_above_hull_meV_per_atom": 0, "magnetic_order": "none"}, "notes_on_the_results": {"notes": ["The remaining notes are on the crystal's structure and ground state.", "The crystal's relaxation began in space group P-1 with 30 atoms in the primitive cell, and ended within 0.03 Å of the higher symmetry of space group P6_3/m."], "on_the_method": {"known_error": "We have no test on bands as narrow as its electrons' and holes', whose masses depend strongly on the functional, and whose real carriers often hop as small polarons."}}, "run_times": {"this_property": ["r²SCAN single point with band energies, 5 runs (30 atoms, 24 k-points): from 19 s (bands at 71 k-points) to 1.8 min (bands at 320 k-points) on 16 vCPUs (AMD EPYC), summing to 5.8 min.", "BoltzTraP2, band interpolation and Boltzmann transport (30 atoms, 16 bands, 407 irreducible k-points): 9 s on 4 vCPUs (AMD EPYC).", "Together these used 93 vCPU-minutes."]}}